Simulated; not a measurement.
{"formula": "Ta4V9", "space_group": "R-3m", "property": "magnetic ground state among collinear orders", "method": {"name": "r²SCAN", "program": "dft", "known_error": "On metals of V to Ni other than oxides and halides in our tests, it told rightly whether a magnet has a net moment or is an antiferromagnet in 82 of 96, made strong magnets' net moments 14% too large on average, and gave moments to 13 of 22 that have no magnetic order. Its competing phases and elements may have used any of our builds. Put on one zero, their energies agreed within 0.13 meV per atom in nine of ten, but about one magnetic run in fifty ended in another state."}, "notes": ["The moments are spins alone, and a site's is that within a sphere whose radius is about 0.4 of its atom's shortest bond.", "A label such as Ta1 counts that element's sites, in the structure's order.", "The values with spin–orbit coupling rest on a further run, with no atom moved and the spins started along c. All the others leave it out.", "Moments that are too large can reverse the polarisation's sign, as they do in iron.", "In our tests r²SCAN made most magnetic metals' net moments too large, a few by over half. A weak moment can be several times too large, and even a large one may not be real."], "caution": "Some of these results are doubtful; see the notes after them.", "structure": {"cell": {"a": 4.956, "c": 27.404}, "sites": [["Ta", "6c", 0, 0, 0.1673], ["Ta", "6c", 0, 0, 0.3522], ["V", "3a", 0, 0, 0], ["V", "6c", 0, 0, 0.4567], ["V", "18h", 0.1657, 0.8343, 0.7424]], "relaxed_in": "r²SCAN", "starting_structure": "a calculated one from the Open Quantum Materials Database"}, "values": {"magnetic_order": "ferromagnetic", "kind_of_order_is_decided_in_this_method": false, "net_moment_μB_per_formula_unit": 1.0, "magnetisation_T": 0.06, "site_moments_μB": {"Ta1": -0.21, "V1": 0.08, "V2": 0.71, "V3": -0.05}, "spin_polarisation_at_fermi_level_percent": -17, "with_spin_orbit": {"sizes_of_spin_moments_μB": {"Ta": {"from": 0.01, "to": 0.2}, "V": {"from": 0.05, "to": 0.68}}, "net_spin_moment_μB_per_formula_unit": 0.95}, "without_it_on_the_same_k_points": {"sizes_of_spin_moments_μB": {"Ta": {"from": 0.01, "to": 0.21}, "V": {"from": 0.05, "to": 0.7}}, "net_spin_moment_μB_per_formula_unit": 0.96}, "list_of_orders": [{"order": "parallel spins", "energy_meV_per_magnetic_atom": 0}, {"order": "spins opposed in none of the V2–V2 pairs at 4.96 Å and all at 7.34 Å", "energy_meV_per_magnetic_atom": 3.1}, {"order": "spins opposed in 2/3 of the V2–V2 pairs at 4.96 Å and 1/3 at 7.34 Å (0.6 μB on V)", "energy_meV_per_magnetic_atom": 21}, {"order": "no moments", "energy_meV_per_magnetic_atom": 36}]}, "ground_state": {"method": "r²SCAN", "program": "dft", "energy_above_hull_meV_per_atom": 69}, "notes_on_the_results": {"notes": ["By their coarse meshes of k-points, the list's energies can be several meV off.", "The polarisation is averaged over about 0.1 eV, and is negative since it favours the minority spin.", "The magnetic order is undecided, since the lowest states are too close to rank with confidence. One of them has opposed spins and no net moment, and the values are for another.", "This is the lowest state found from 13 collinear starts. The list's distances and energies, per magnetic atom, are from rougher runs with fewer k-points, on the structure relaxed from parallel spins. With the full k-points, and relaxed only where that promised a gain, the best other state lies 2.5 meV per magnetic atom higher. The atoms that count as magnetic here are 2/9 of the V."]}}